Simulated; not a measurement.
{"formula": "CdZnTe2", "space_group": "I-42d", "property": "point defect", "of": {"defect": "interstitial H"}, "method": {"name": "r²SCAN+rVV10 supercell at one k-point, searched from several starting structures in PBEsol, corrected for its size, and set against HSE06's band edges", "program": "VASP 6.6.1, with our DFT code for the band edges and the permittivity, and pydefect 0.10.1 for the correction", "known_error": "Hydrogen's levels were 0.07 eV from measured ones on average in eight semiconductors; formation energies were 0.5 eV off for Schottky and Frenkel pairs, nearly all in halides, and a like calculation of neutral oxygen vacancies was 0.8 eV off."}, "notes": ["Charges from +1 to −1 were calculated, in a supercell of 48 atoms whose images lie 11.8 Å apart. There, at one mean-value k-point, away from Γ, VASP relaxed ten defect structures with PBEsol, and then, with r²SCAN+rVV10, the best at each charge that the defect held. A relaxation stops, often at its first step in the second functional, once it is predicted to gain under 4 meV more in the first or 8 meV in the second, and that gain is counted. One that runs out of steps may have up to 50 meV left. The size correction (after Kumagai and Oba) uses a static permittivity of 10.4 to 10.6 by axis.", "H₂ is taken as no richer than at 1000 K and 1 bar, and all else is at 0 K.", "Only its likeliest places were calculated, so a lower one may have been missed. Only the nearest neighbours are listed, so longer bonds may be left out.", "The remaining notes are on the crystal's structure and ground state.", "Only estimates put some other structures of this formula higher, so one may still be lower. They rest partly on a stored DFT result in VASP's r²SCAN+rVV10, shifted by a fit to the scale of our DFT code's r²SCAN+rVV10, and partly on a structure that a learned potential relaxed, and DFT didn't.", "The gap in r²SCAN+rVV10 is typically 20 to 30% too narrow, by our tests.", "With spin–orbit coupling a gap in r²SCAN+rVV10 is usually too narrow, so it needn't be nearer the real one than the gap without."], "structure": {"cell": {"a": 6.321, "c": 12.476}, "sites": [["Cd", "4a", 0, 0, 0], ["Zn", "4b", 0, 0, 0.5], ["Te", "8d", 0.2745, 0.25, 0.125]], "relaxed_in": "r²SCAN+rVV10", "starting_structure": "a calculated one from the Materials Project"}, "values": {"host_band_gap_eV": 1.88, "stable_charges": [1, -1], "transition_levels": [{"charges": "+1/-1", "above_valence_band_eV": 1.0, "below_conduction_band_eV": 0.88}], "formation_energy_with_fermi_level_at_valence_band_top_eV": {"+1": 1.17, "-1": 3.18}, "formation_energy_with_fermi_level_in_mid_gap_eV": 2.11, "growth_for_these_energies": {"favours_the_defect": "most", "chemical_potentials_from_elements_at_0_K_eV": {"H": -0.71}, "in_equilibrium_with": ["H₂ gas at 1000 K and 1 bar"]}}, "ground_state": {"method": "r²SCAN+rVV10", "program": "our DFT code", "energy_above_hull_meV_per_atom": 4, "magnetic_order": "none"}, "notes_on_the_results": {"notes": ["Aligned by the mean electrostatic potential, HSE06's valence-band top lies 0.24 eV below r²SCAN+rVV10's, and its conduction-band bottom 0.20 eV above r²SCAN+rVV10's, whose gap is 1.44 eV with the supercell's settings. These values leave out spin–orbit coupling, which narrows the ground state's gap by 0.26 eV. Unless it is said below, a deep level stays put while those edges move, so its depth changes by that edge's shift.", "The level (+1/−1) takes more than one electron at once (negative U), and there the charge 0 lies 0.36 eV higher with its electron self-trapped (and its self-interaction taken out).", "At a charge of +1, it has 1 Te at 1.70 Å and 1 Zn at 2.01 Å. At a charge of −1, it has 1 Zn at 1.63 Å, and one Zn atom has moved 1.3 Å towards it.", "The following capture's numbers are only for information, and aren't settled, since one of its two states is never stable. At a charge of 0 the defect can capture a hole from the valence-band top, which frees 1.37 eV. The atoms then move, by 4.7 amu^½ Å in mass-weighted distance, and give 0.61 eV to phonons, so the emission peaks at 0.76 eV. Of that relaxation, 0.05 eV is the correction for the cell's size, mostly for the ions' polarisation beyond it. The motion and its forces are only those within the cell. By the forces that set off that motion, the phonons' mean energy is 130 meV, and so the Huang–Rhys factor is 4.7. That makes the band 0.66 eV wide at half its height in the cold, and 0.66 eV at 300 K. The two states' parabolas cross 0.24 eV up, which is the classical barrier to capture without light. Any error in HSE06's gap passes into these energies. This capture is at the level (+1/0), 1.37 eV above the valence-band top and 0.51 eV below the conduction-band bottom. That isn't among the levels above, since the state at a charge of 0 misses being stable by 0.36 eV where it comes nearest. In that state the electron traps itself. 38% of its orbital is on one Te, with 18% on one Zn and 11% on one H nearby. The Te's bond to H, of 1.70 Å, lengthens by 0.29 Å, its bond to Zn, of 2.69 Å, shortens by 0.07 Å, and its 2 bonds to Cd, of 2.89 Å, shorten by 0.08 Å. The Te moves 0.22 Å relative to those neighbours.", "With the Fermi level at the valence-band top, the formation energy is 2.54 eV at a charge of 0. By these runs that charge is never stable."]}, "run_times": {"this_property": ["Our DFT code, r²SCAN single point, 2 runs (8 atoms): 7 s (36 k-points) and 10 s (147 k-points) on 4 vCPUs (AMD EPYC).", "Our DFT code, r²SCAN single point with band energies, 3 runs (8 atoms): from 8 s (36 k-points, bands at 3 k-points) to 14 s (36 k-points, bands at 39 k-points) on 4 vCPUs, summing to 34 s.", "Our DFT code, HSE06 single point (8 atoms, 75 k-points): 38 s on 16 vCPUs (AMD EPYC).", "Our DFT code, r²SCAN DFPT Γ-point phonons, permittivity and Born charges with their ground state (8 atoms, 5×5×5 k-mesh, 7×7×7 k-mesh for the density and further k-points of its own for the field's response): 1.8 min on 16 vCPUs (AMD EPYC).", "pydefect, finite-size charge corrections, 15 runs: 2 to 3 s each on 4 vCPUs (Intel Xeon), summing to 31 s.", "Its runs, timed or not, include those on the perfect crystal, and any on an element, but not those behind its hull of competing phases."]}}